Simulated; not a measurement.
{"formula": "SrCuSn6", "space_group": "P4/mmm", "property": "orbital make-up of the electronic states", "method": {"name": "r²SCAN, with Löwdin's projections of the states", "program": "our DFT code", "known_error": "In our tests on 61 crystals, our DFT code and VASP agreed within 0.05 eV on a centre and 1 point on a share nine times in ten, but another choice of orbitals often changes a share by 10 to 60% of itself, and typically moves a centre by 0.1 eV, or by 0.3 for an early metal's d and 0.7 for a metal's p."}, "notes": ["Our DFT code projects the states on free atoms' orbitals, made orthogonal by Löwdin's method, and our own script averages over energy, so counts and shares are approximate.", "A shell's centre is the mean energy of the middle 80% of its filled states, over all its element's atoms, and its marks are the means around their 10% and 90% points. Its count includes its share of the bonds, so a formally empty shell has one too.", "Energies are from the Fermi level, and states are counted down to −12 eV, or −17 for Sn 5s and Sn 5p. A shell may have gaps between its marks, so its centre is a mean and needn't be a level. Weight in a distant band can pull a mark far out, and the centre too.", "Densities of states are of both spins, and are converged to about 5%, except beside narrow peaks and in dips. Those at the Fermi level are averaged over about 0.1 eV, so beside a steep edge they take in its tail.", "The rest of the states lies in shells that aren't named, such as most elements' outer s, or in no orbital, as between the atoms. Most metals' empty p shells aren't projected on, so their neighbours' counts and shares take in part of that weight.", "The empty d shell of Sr is projected on for the shares, and not for the counts.", "The d shell of Sr is wide enough to take in part of the neighbours' states, so its weight at the Fermi level can be too high.", "These states are calculated without spin–orbit coupling, which would split Sn 5p.", "The remaining notes are on the crystal's structure and ground state.", "r²SCAN puts grey tin, the reference for Sn, about 0.1 eV per atom too far below white tin, the metal (against the real difference in Mehl et al., arXiv:2010.07168). So a metal's formation energy can be about 0.1 eV too high for each Sn atom, as our fit to measured intermetallics also finds, with a wide scatter. That changes its energy above the hull only where elemental Sn is a competing phase."], "structure": {"cell": {"a": 4.675, "c": 10.371}, "sites": [["Sr", "1a", 0, 0, 0], ["Cu", "1b", 0, 0, 0.5], ["Sn", "2h", 0.5, 0.5, 0.1485], ["Sn", "4i", 0, 0.5, 0.3453]], "relaxed_in": "r²SCAN", "starting_structure": "a calculated one from the Alexandria database"}, "values": {"filled_shells": {"Cu 3d": {"electrons_per_atom": 9.7, "centre_eV": -3.44, "lower_mark_eV": -4.1, "upper_mark_eV": -2.6}, "Sn 5s": {"electrons_per_atom": 1.6, "centre_eV": -6.88, "lower_mark_eV": -10.0, "upper_mark_eV": -1.5}, "Sn 5p": {"electrons_per_atom": 2.6, "centre_eV": -3.23, "lower_mark_eV": -7.9, "upper_mark_eV": -0.7}}, "states_at_the_fermi_level_per_eV_per_atom": 0.45, "mean_states_per_eV_per_atom_in_ranges_from_the_fermi_level": {"−1.5 to 0 eV": 0.45, "−0.3 to 0 eV": 0.43, "0 to 0.3 eV": 0.38, "0 to 1.5 eV": 0.5}, "shares_at_the_fermi_level_percent": {"Sn 5p": 62, "Sn 5s": 17, "Sr 4d": 10, "Cu 3d": 3, "the rest": 8}, "states_at_the_fermi_level_per_eV_per_atom_of_its_element": {"Sr 4d": 0.35, "Cu 3d": 0.093, "Sn 5s": 0.1, "Sn 5p": 0.37}}, "ground_state": {"method": "r²SCAN", "program": "our DFT code", "energy_above_hull_meV_per_atom": 167, "magnetic_order": "none"}, "notes_on_the_results": {"notes": ["Within 1.5 eV of the Fermi level the density of states, per eV and atom and averaged over about 0.1 eV, is highest (0.66) at +1.00 eV. Within 1.5 eV of the Fermi level it is lowest (0.30) at +0.30 eV."]}, "run_times": {"this_property": ["Our DFT code, r²SCAN single point with density of states, 2 runs (8 atoms, 256 k-points, 1,372-point k-mesh for the density of states): 14 to 18 s each on 16 vCPUs.", "Of these, the runs added for the analysis of the shells (methods run: r²SCAN) used 4.8 vCPU-minutes.", "Of these, the runs added for the analysis of the Fermi level (methods run: r²SCAN) used 3.7 vCPU-minutes.", "A calculation may also rest on runs that weren't added for it."]}}